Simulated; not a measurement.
{"formula": "MgZrPt2Zn2", "space_group": "P-3m1", "property": "electric field gradients and quadrupole couplings", "method": {"name": "r²SCAN", "program": "dft", "known_error": "These runs use's own PAW data, which differ from the ground state's."}, "notes": ["The gradients are for atoms at rest. Vzz is the tensor's principal value of largest size. A coupling is the size of eQVzz/h, for the isotope's tabulated quadrupole moment Q (Stone, IAEA, INDC(NDS)-0833, 2021).", "Spin–orbit coupling is left out, which can move the gradients at and beside Pt. In our tests it moved some heavy elements' by next to nothing, and Bi's in Bi₂Se₃ by over half.", "We haven't compared a gradient at Pt with measurement, so the known error doesn't cover it."], "caution": "Some of these results are doubtful; see the notes after them.", "structure": {"cell": {"a": 4.354, "c": 6.069}, "sites": [["Mg", "1a", 0, 0, 0], ["Zr", "1b", 0, 0, 0.5], ["Pt", "2d", "1/3", "2/3", 0.2511], ["Zn", "2d", "1/3", "2/3", 0.7795]], "relaxed_in": "r²SCAN", "starting_structure": "a calculated one from the Alexandria database"}, "values": {"sites": {"Mg": {"Vzz_1e21_V_per_m2": -0.72, "asymmetry": 0.0, "isotope": "25Mg", "quadrupole_coupling_size_MHz": 3.48, "highest_NQR_line_MHz": 1.04}, "Zr": {"Vzz_1e21_V_per_m2": -4.06, "asymmetry": 0.0, "isotope": "91Zr", "quadrupole_coupling_size_MHz": 17.3, "highest_NQR_line_MHz": 5.18}, "Pt": {"Vzz_1e21_V_per_m2": 28.9, "asymmetry": 0.0, "Vzz_axis": "along c"}, "Zn": {"Vzz_1e21_V_per_m2": 8.57, "asymmetry": 0.0, "isotope": "67Zn", "quadrupole_coupling_size_MHz": 25.3, "highest_NQR_line_MHz": 7.58}}}, "ground_state": {"method": "r²SCAN", "program": "dft", "energy_above_hull_meV_per_atom": 78, "magnetic_order": "none"}, "notes_on_the_results": {"notes": ["By Löwdin's projections in the DFT code, Pt's d orbitals hold 9.24 electrons, and dxy + dx²−y² − (dxz + dyz)/2 − dz² is −0.06, with z along the axis of Vzz. These counts move charge from anions to cations, so they compare only between sites with like neighbours, and to about 0.03 electron. A positive imbalance makes Vzz more positive, but uneven p orbitals, which aren't counted, often outweigh it.", "The gradient at Pt is what is left of large parts that cancel.", "At Mg, Zr and Zn, a coarser mesh of k-points may change the gradient by up to a quarter, or by 0.04 × 10²¹ V/m² where it is small."]}, "run_times": {"this_property": ["r²SCAN single point with electric field gradients (6 atoms, 4,500 k-points): 59 s on 4 vCPUs (Intel Xeon).", "r²SCAN single point with electric field gradients on a coarser k-mesh as a check (6 atoms, 2,304 k-points): 45 s on 4 vCPUs (Intel Xeon).", "r²SCAN single point (6 atoms, 972 k-points): 13 s on 4 vCPUs (AMD EPYC).", "Together these used 7.8 vCPU-minutes."]}}